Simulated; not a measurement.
{"formula": "Ta4AlGe", "space_group": "P4/mcc", "property": "plasma frequency and Fermi velocity", "method": {"name": "r²SCAN", "program": "The DFT code and BoltzTraP2 26.3.1", "known_error": "In our tests on 28 metals, its plasma frequencies missed the measured ones by 13% in the median and were mostly too high, most of all in the magnets Fe and FeSn, at 1.7 and 2.6 times the measured."}, "notes": ["BoltzTraP2 interpolated the bands from 1650 irreducible k-points. The sums over the Fermi surface are at 300 K, without spin–orbit coupling. The plasma frequency is Drude's, unscreened. All electrons are taken to have one mean free path λ, which isn't calculated. Correlations that make electrons heavier are left out."], "values": {"plasma_frequency_eV": 3.47, "rms_fermi_velocity_1e5_m_per_s": 3.88, "resistivity_times_mean_free_path_1e-16_ohm_m2": 16.7, "lowest_plasma_frequency_eV": 2.47, "highest_plasma_frequency_eV": 4.88, "resistivity_times_mean_free_path_along_best_axis_1e-16_ohm_m2": 8.88, "resistivity_times_mean_free_path_along_worst_axis_1e-16_ohm_m2": 29.8}, "structure": {"cell": {"a": 6.271, "c": 5.156}, "sites": [["Ta", "8m", 0.1607, 0.3436, 0], ["Al", "2a", 0, 0, 0.25], ["Ge", "2c", 0.5, 0.5, 0.25]], "relaxed_in": "r²SCAN", "starting_structure": "a calculated one from the Alexandria database"}, "ground_state": {"method": "r²SCAN", "program": "dft", "energy_above_hull_meV_per_atom": 69, "magnetic_order": "none"}, "notes_on_the_results": {"notes": ["The plasma frequency is 2.47 eV in the ab plane and 4.88 along c, with a root mean square of 3.47. On their own k-mesh, these sums have 0.52 states per eV and atom at the Fermi level.", "The resistivity times λ is 29.8 × 10⁻¹⁶ Ω m² in the ab plane and 8.88 along c, with a harmonic mean of 16.7."]}, "run_times": {"this_property": ["r²SCAN single point with band energies (12 atoms, 250 k-points, bands at 48 k-points): 8 s on 4 vCPUs (AMD EPYC).", "r²SCAN single point with band energies, 9 runs (12 atoms, 250 k-points): from 13 s (bands at 112 k-points) to 33 s (bands at 825 k-points) on 16 vCPUs (Intel Xeon), summing to 3.5 min.", "BoltzTraP2, band interpolation and Boltzmann transport, 5 runs (12 atoms, 7 bands): from 2 s (112 irreducible k-points) to 16 s (1,650 irreducible k-points) on 4 vCPUs (AMD EPYC), summing to 27 s.", "Together these used 59 vCPU-minutes."]}}